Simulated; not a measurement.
{"fragment": "Ru(tmm)(CO)3", "formula": "RuC7H6O3", "covered_by": "tmm*, 3 in the cell, or 1.9 a nm²", "abbreviations": {"tmm": "trimethylenemethane, C4H6"}, "face": "RuAl(100)", "about": "Part of a network of reactions for the thermal atomic layer deposition of RuAl on itself. The slab was cut from the crystal at rev-vdW-DF2's lattice (a = 2.993 Å), and is 8.8 Å thick, with its lowest 57% of atoms held and Al outermost. In rev-vdW-DF2 it had the lowest surface energy of 8 endings of 5 low-index faces that aren't polar, each in its smallest cell, at chemical potentials midway between those of the film's equilibria with its two neighbouring solids. In rev-vdW-DF2's tests of this slab with Cl, CO and an adatom, a finer k-mesh than the energies' moved an energy of adsorption by up to 0.02 eV (0.9%), a wider cell (where the site was the same) by 0.02 eV (0.9%), and more held layers by 0.02 eV (1.2%), where the percentages are of those energies' mean size.", "method": "Plane-wave PAW DFT in our DFT code. rev-vdW-DF2 made the structures and vibrations, from starts that learned potentials proposed, and r²SCAN+rVV10, optB88-vdW and RPBE are single points on those structures. optB88-vdW is close kin to rev-vdW-DF2, so their agreement shows little. RPBE has no dispersion, so it binds large fragments too weakly, to the slab and to each other. A star marks what is adsorbed. Energies are electronic, with no zero-point energy unless they say so. PET-MAD ran with D3 dispersion. The slab is Al72Ru54, with its lowest 72 atoms held, in a cell of 1.61 nm² by 30 Å, with a dipole correction. Its k-mesh is 2×2 shifted for structures and 3×3 for energies, which are extrapolated from a Gaussian smearing of 0.2 eV. Each energy had a search for lower electronic states. rev-vdW-DF2's also tested for a magnet, and the other methods have spin only where it found one. In a bond or a structure the slab's atoms are marked (s) and the layer's (l), and z is from the slab's highest atom under the layer alone. Atoms count as bonded within 1.22 times the sum of their covalent radii plus 0.1 Å, and hollows of different stacking aren't told apart. Wavenumbers are with the slab held still, so by the reduced mass the stretch of a bond to one of its atoms is too low, by up to about half where that atom is much the lighter. The layer is held still too, so the stretch of a heavy atom's bond to one of its light atoms can be several times too low. The layer's copies are spectators, and whatever the equation names is added to them. Every structure has that same count, which stay whole on the slab but are arranged anew, and its energy is taken against the layer alone, as its own search arranged it, which needn't be the lowest way. What is added can squeeze the spectators into the rest of a small cell, which can cost more than on a wide face at this coverage. Only a metal atom that is added, bare or in a complex, may bond to spectators, and not if one of its ligands is their like. Any other bond to one counts as another species, and so as another step. Whether such a layer would form, or last at a process's temperature, isn't tested here.", "the_layer_alone_in_rev-vdW-DF2": {"copies_by_their_bonds": {"C to 1 Al (×3)": 3}}, "known_errors": ["Against 9 binding energies of H, O and small molecules on Ru, Rh and Ir, derived from measurements, the mean absolute error was 0.33 eV (29% of the mean size) in rev-vdW-DF2, 0.49 (43%) in r²SCAN+rVV10, 0.33 (29%) in optB88-vdW and 0.29 (25%) in RPBE. In rev-vdW-DF2, all of them were too strong. RPBE's error is mostly that of NH₃ and two alkanes, which it binds too weakly or not at all. In rev-vdW-DF2, 7 differences between them of over 0.2 eV (0.61 on average) were 25% off, and 100% had the right sign. So rev-vdW-DF2 missed our pass mark (0.2 eV and 25%, with differences under 50% off and 85% right in sign). Trends between faces are barely tested. No measured case had a halogen, a precursor or a large ligand, or was on Mo or a compound.", "In all 26 whole reactions that were checked against tabulated enthalpies (of metal halides, carbonyls and RuO₄), all four methods put the way from the gaseous precursor to the film too far uphill, by a mean 1.6 to 1.9 eV a molecule (47% to 57% of the mean size). Their spread doesn't show this error, and how it's shared among the steps is unknown.", "That check is of clean faces. Among spectators only two values were checked, water's binding among O on Ru and CO's barrier to burning among O on Rh (with 0.44 of a layer, against the measured 0.5), and the mean absolute error was 0.18 eV (20% of the mean size) in rev-vdW-DF2, 0.33 (37%) in r²SCAN+rVV10, 0.18 (21%) in optB88-vdW and 0.27 (30%) in RPBE. These are too few for a pass.", "A lower arrangement may exist. A fragment that is no step's reactant has seldom had such a start.", "Of 161 random states and tops on covered faces, a search twice as long from another seed found one lower by over 0.1 eV for 29 (18%), by 1.12 eV at most, and only a higher one for 25. It found one for 1 of the 2 that had none.", "In 14 random cases with no spin in the narrower cells, VASP's r²SCAN+rVV10 gave the saddles' heights over their two ends within 0.008 eV of this program's on average (1.0% of their mean size), and 0.04 eV at worst."], "search": "The learned potential PET-MAD relaxed 56 starts, and then 72 changes to the lowest. The starts brought the free molecule down onto the layer or into a hole in it, or took its poses from the clean face, so a lower form may lie behind a barrier. Another learned potential relaxed the lowest again. DFT relaxed 6 of the proposed structures. The given state is from one that was taken from the path of a step.", "reaction": "Ru(tmm)(CO)3(g) → Ru(tmm)(CO)3*", "its_energy_eV": {"covered": {"rev-vdW-DF2": -1.58, "r²SCAN+rVV10": -1.67, "optB88-vdW": -1.69, "RPBE": 0.62, "range": "2.31 eV, 166% of their mean size (0.11 eV without RPBE)", "signs": "differ, but only by RPBE's"}, "clean": {"rev-vdW-DF2": -1.53, "r²SCAN+rVV10": -1.53, "optB88-vdW": -1.71, "RPBE": -0.26}}, "rise_from_the_clean_face_eV": {"rev-vdW-DF2": -0.05, "r²SCAN+rVV10": -0.14, "optB88-vdW": 0.02, "RPBE": 0.87, "range": "1.01 eV, 374% of their mean size (0.16 eV without RPBE)", "signs": "differ, but only by RPBE's"}, "entrance": "PET-MAD pressed the molecule through the layer onto the slab and lifted it off in several ways, and DFT relaxed only the highest point of the lowest one or two, with the height of its centre held and springs that keep its bonds from stretching far, which can raise it. A point whose layer then moved by over 0.8 Å is passed over, so the easiest way in may be lower. It lay 5.2 Å from the slab, and at -0.28 eV against the free molecule in rev-vdW-DF2. So no clear barrier over the gas was seen, but the potential may hide one further in.", "in_rev-vdW-DF2": {"bonded": "Ru to 2 Al; C to 1 Al (×2); C to 2 Al and 1 Ru; O to 1 Al", "bonded_on_the_clean_face": "Ru to 1 Al; C to 1 Al; O to 1 Al (×2)", "bonds_to_the_slab_Å": {"Ru1–Al(s)": [2.65, 2.76], "C6–Al(s)": [2.04], "C12–Al(s)": [2.4], "C14–Ru(s)": [2.05], "C14–Al(s)": [2.22, 2.33], "O15–Al(s)": [1.85]}, "own_bonds_Å": {"Ru1–C2": 2.35, "Ru1–C5": 2.31, "C2–C5": 1.41, "C5–C6": 1.48, "Ru1–C9": 2.25, "C5–C9": 1.44, "Ru1–C12": 1.91, "C12–O13": 1.18, "Ru1–C14": 2.13, "C14–O15": 1.34, "Ru1–C16": 1.88, "C16–O17": 1.15}, "bader_charge_e": -2.58, "bader_charges_e": {"Ru1": 0.38, "C2": -0.12, "C5": -0.04, "C6": -0.57, "C9": -0.22, "C12": 0.6, "O13": -1.13, "C14": -0.16, "O15": -1.28, "C16": 0.98, "O17": -1.11}, "work_function_eV": {"the_layer_alone": 3.78, "with_it": 4.03}, "to_the_nearest_spectators_Å": ["H8–H(l) 2.04", "H11–H(l) 2.07", "O13–H(l) 2.34"], "structure_Å": "Ru1 0.00 0.00 2.02; C2 1.26 -1.05 3.70; H3 1.37 -2.14 3.73; H4 0.81 -0.61 4.58; C5 2.13 -0.31 2.87; C6 3.18 -0.96 2.06; H7 3.22 -2.04 2.29; H8 4.14 -0.53 2.36; C9 1.84 1.09 2.70; H10 1.54 1.69 3.57; H11 2.52 1.62 2.03; C12 -0.89 -1.68 2.13; O13 -1.20 -2.72 2.57; C14 -0.95 1.48 0.81; O15 -1.19 2.63 1.45; C16 -0.95 0.77 3.45; O17 -1.55 1.23 4.33; Al(s) 1.06 1.40 -0.12; Al(s) -1.31 -0.90 -0.11; Al(s) 3.06 -0.79 0.03; Ru(s) -1.26 1.34 -1.21; Al(s) -1.29 3.58 -0.14; H(l) 6.02 0.28 2.35; H(l) 2.64 3.61 2.61; H(l) -3.43 -3.45 2.52"}, "notes": ["Ru(tmm)(CO)3* is bound differently on the clean face (Ru to 1 Al; C to 1 Al; O to 1 Al (×2)), so the two faces' values are of unlike states."], "run_times": ["a search for a fragment's layers with the learned potential PET-MAD (226 atoms): 5,346 s on 16 vCPUs (AMD EPYC).", "anneals by molecular dynamics, and relaxations with a learned potential, and not DFT (156 atoms): 109 s on one shared H100.", "relaxations with a learned potential, and not DFT, 2 runs (156 to 173 atoms): 2 to 3 s each on one shared H100.", "rev-vdW-DF2 relaxation of a slab in our DFT code, 10 runs (156 to 173 atoms): 99 to 1,078 s each on 16 vCPUs (AMD EPYC, Intel Xeon).", "rev-vdW-DF2 single point on a slab in our DFT code, with a search for lower electronic states, 7 runs (156 to 173 atoms): 119 to 1,134 s each on 16 vCPUs (AMD EPYC, Intel Xeon).", "a search for a fragment's poses with the learned potential PET-MAD (143 atoms): 1,227 s on 16 vCPUs (AMD EPYC).", "a search for a fragment's poses among spectators with the learned potential PET-MAD (173 atoms): 2,265 s on 16 vCPUs (Intel Xeon).", "r²SCAN+rVV10 single point on a slab in our DFT code, with a search for lower electronic states, 4 runs (156 to 173 atoms): 254 to 1,234 s each on 16 vCPUs (AMD EPYC, Intel Xeon).", "optB88-vdW single point on a slab in our DFT code, with a search for lower electronic states, 4 runs (156 to 173 atoms): 236 to 378 s each on 16 vCPUs (Intel Xeon).", "RPBE single point on a slab in our DFT code, with a search for lower electronic states, 4 runs (156 to 173 atoms): 91 to 136 s each on 16 vCPUs (AMD EPYC, Intel Xeon).", "rev-vdW-DF2 force constants of an adsorbate by finite differences in our DFT code, 3 runs (173 atoms): 1,404 to 2,092 s each on 16 vCPUs (AMD EPYC, Intel Xeon).", "rev-vdW-DF2 relaxation with a molecule's height held in our DFT code, with the learned potential PET-MAD choosing the steps, 2 runs (173 atoms): 411 to 1,074 s each on 16 vCPUs (AMD EPYC, Intel Xeon).", "a run of our DFT code that needed more memory (173 atoms): 303 s on 16 vCPUs (AMD EPYC).", "rev-vdW-DF2 single point on a slab in our DFT code, with a search for lower electronic states (173 atoms): 174 s on 32 vCPUs (AMD EPYC)."]}